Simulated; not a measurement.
{"formula": "Fr2AgCmBr6", "space_group": "Fm-3m", "property": "refractive index and optical absorption", "method": {"name": "r²SCAN+rVV10 by independent particles, moved to HSE06's gap, without excitons, local fields, phonons or spin–orbit coupling", "program": "dft", "known_error": "We have no test on magnets, and in our tests on 54 other crystals with direct gaps over 1.2 eV, it missed the refractive index measured below the gap by 3% on average."}, "notes": ["In a magnet one shift for all transitions is crude, and those within an ion's own shell, which colour many such crystals, are missing. If p, d or f levels of Cm form a band edge, spin–orbit coupling mixes them, which can brighten a weak or forbidden transition, though not one that parity forbids. r²SCAN+rVV10 misplaces the f levels of Cm, so the transitions from or to them are unreliable.", "Spin–orbit coupling, which is left out, narrows the band gap by an estimated 0.23 eV, and may move the onsets by as much.", "The onsets share the error of HSE06's gap. We have no test on such magnets, and in our tests on four magnetic dioxides of actinides HSE06 missed the measured gap by 0.3 eV on average.", "The remaining notes are on the crystal's structure and ground state.", "Nearly all the compounds of Cm and Fr from which the hull is built are copies of like elements' compounds, so a missing competing phase is likelier than usual.", "The gap of a halide in r²SCAN+rVV10 is typically 25 to 35% too narrow, by our tests.", "With spin–orbit coupling a gap in r²SCAN+rVV10 is usually too narrow, so it needn't be nearer the real one than the gap without.", "r²SCAN+rVV10 can choose the wrong magnetic order, or give one to a crystal that really has none."], "caution": "Some of these results are doubtful; see the notes after them.", "structure": {"cell": {"a": 11.294}, "sites": [["Fr", "8c", 0.25, 0.25, 0.25], ["Ag", "4a", 0, 0, 0], ["Cm", "4b", 0.5, 0.5, 0.5], ["Br", "24e", 0.2494, 0, 0]], "relaxed_in": "r²SCAN+rVV10", "starting_structure": "a guess, made by putting other elements into another crystal's structure, with its cell estimated from like compounds, by learned potentials and a fit to DFT's volumes"}, "values": {"refractive_index_at_long_wavelengths": 1.82, "electronic_permittivity": 3.3, "refractive_index_at_589_nm": 1.85, "abbe_number": 37, "onset_of_direct_absorption_at_1_per_μm_eV": 5.04, "onset_above_band_gap_eV": 0.95, "onset_of_direct_absorption_at_10_per_μm_eV": 5.9, "direct_absorption_at_589_nm_per_μm": 0, "efficiency_of_an_ideal_solar_cell_0.5_μm_thick_by_direct_absorption_percent": 0.0}, "ground_state": {"method": "r²SCAN+rVV10", "program": "dft", "energy_above_hull_meV_per_atom": 0, "magnetic_order": "antiferromagnetic", "kind_of_order_is_decided_in_this_method": false}, "notes_on_the_results": {"notes": ["Every transition is moved up by 1.82 eV, which makes the least direct gap 4.71 eV, as in HSE06. The band gap in HSE06 is 4.09 eV, and without phonons nothing is absorbed between the two.", "The transition across r²SCAN+rVV10's least direct gap is forbidden or nearly so: its Kane energy 2|p|²/m is under 0.01 eV. The first transition at that point whose mean Kane energy is 1 eV or more lies 1.19 eV higher.", "Direct absorption that is under 1 per μm, but can still matter in a thick piece, begins at the least direct gap of 4.71 eV.", "The polarisations' onsets lie close together: their spread, from where one reaches 1 per μm to where all do, is 0.03 eV.", "Up to 12 eV, the mean ε₂, smoothed by 0.1 eV, has peaks of 2.0 at 6.1 eV, 4.8 at 7.3 eV and 4.7 at 9.1 eV.", "The order of its spins splits polarisations that the given structure makes alike, so the spread of the onsets is unsure, and the birefringence may owe something to that order.", "The remaining notes are on the crystal's structure and ground state.", "The magnetic order is undecided, since the lowest states are too close to rank with confidence. The spins lie 8.0 Å or more apart and hardly couple, so they would be paramagnetic at all but the lowest temperatures."]}, "run_times": {"this_property": ["HSE06 single point with band energies (20 atoms, 8 k-points, bands at 2 k-points, spin-polarised): 5.9 min on 32 vCPUs (Intel Xeon).", "r²SCAN+rVV10 single point with independent-particle optics, 2 runs (20 atoms, 64 k-points, spin-polarised): 87 s (1 k-point for the optics, 73 empty bands) and 31 min (146 empty bands, k·p interpolation between the k-points) on 16 vCPUs (Intel Xeon).", "Together these used 12 vCPU-hours."]}}